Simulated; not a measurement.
{"fragment": "CH3OH", "formula": "CH4O", "face": "Mo₅Si₃(110)", "about": "Part of a network of reactions for the thermal atomic layer deposition of Mo5Si3 on itself. The slab was cut from the crystal at rev-vdW-DF2's lattice (a = 9.661, c = 4.905 Å), and is 6.8 Å thick, with its lowest 39% of atoms held and Si outermost. In rev-vdW-DF2 it had the lowest surface energy of 18 endings of 3 low-index faces that aren't polar, each in its smallest cell, at chemical potentials midway between those of the film's equilibria with its two neighbouring solids. In rev-vdW-DF2's tests of this slab with Cl, CO and an adatom, a finer k-mesh than the energies' moved an energy of adsorption by up to 0.01 eV (0.7%), a wider cell (where the site was the same) by 0.010 eV (0.5%), and more held layers by 0.11 eV (5.8%), where the percentages are of those energies' mean size.", "method": "Plane-wave PAW DFT. rev-vdW-DF2 made the structures and vibrations, from starts that learned potentials proposed, and r²SCAN+rVV10, optB88-vdW and RPBE are single points on those structures. optB88-vdW is close kin to rev-vdW-DF2, so their agreement shows little, and RPBE has no dispersion, so it binds large fragments too weakly. A star marks what is adsorbed. Each fragment is alone in its cell on a clean face, where a film that grows is crowded and rough. Energies are electronic, with no zero-point energy unless they say so. The slab is Mo30Si24, with its lowest 21 atoms held, in a cell of 1.01 nm² by 22.5 Å, with a dipole correction. Its k-mesh is 2×2 shifted for structures and 3×3 for energies, which are extrapolated from a Gaussian smearing of 0.2 eV. Each energy had a search for lower electronic states. rev-vdW-DF2's also tested for a magnet, and the other methods have spin only where it found one. Free molecules and solids were relaxed in rev-vdW-DF2 too, in cells and meshes of their own, and each method has one cutoff for them and the slab. Atoms count as bonded within 1.22 times the sum of their covalent radii plus 0.1 Å, and hollows of different stacking aren't told apart. Wavenumbers are with the slab held still, so by the reduced mass the stretch of a bond to one of its atoms is too low, by up to about half where that atom is much the lighter.", "search": "The learned potential PET-MAD relaxed 40 starts, which were made by docking it at random sites. It then tried 16 changes to the lowest. Another learned potential relaxed 96 more starts. DFT relaxed 4 of the proposed structures.", "known_errors": ["Against 9 binding energies of H, O and small molecules on Ru, Rh and Ir, derived from measurements, the mean absolute error was 0.33 eV (29% of the mean size) in rev-vdW-DF2, 0.49 (43%) in r²SCAN+rVV10, 0.33 (29%) in optB88-vdW and 0.29 (25%) in RPBE. In rev-vdW-DF2, all of them were too strong. RPBE's error is mostly that of NH₃ and two alkanes, which it binds too weakly or not at all. In rev-vdW-DF2, 7 differences between them of over 0.2 eV (0.61 on average) were 25% off, and 100% had the right sign. So rev-vdW-DF2 missed our pass mark (0.2 eV and 25%, with differences under 50% off and 85% right in sign). Trends between faces are barely tested. No measured case had a halogen, a precursor or a large ligand, or was on Mo or a compound.", "A random 75 early fragments were searched again, about three times as hard and from another seed. In rev-vdW-DF2 that found a state over 0.1 eV lower (3% of a mean formation energy) in 6 of them, by at most 0.8 eV. The larger ones among them had had about 50 to 65 starts on PET-MAD, where later ones have 112."], "adsorption_energy_eV": {"reaction": "CH3OH(g) → CH3OH*", "rev-vdW-DF2": -0.63, "r²SCAN+rVV10": -0.77, "optB88-vdW": -0.67, "RPBE": 0.06, "range": "0.83 eV, 156% of their mean size (0.14 eV without RPBE)", "signs": "differ, but only by RPBE's"}, "formation_energy_eV": {"reaction": "CH4(g) + H2O(g) → CH3OH* + H2(g)", "rev-vdW-DF2": 0.54, "r²SCAN+rVV10": 0.51, "optB88-vdW": 0.48, "RPBE": 1.34, "range": "0.86 eV, 120% of their mean size (0.06 eV without RPBE)", "signs": "agree"}, "desorption": {"about": "Whole, by detailed balance with an ideal gas, assuming that every collision sticks with no barrier, on 15 sites a nm². It may react sooner. The adsorbate's atoms vibrate harmonically on a rigid slab, with imaginary modes and those under 50 cm⁻¹ raised to that, which understates the entropy of what is loosely bound.", "°C": [200, 300, 400], "rev-vdW-DF2_zero_point_change_on_adsorbing_eV": 0.06, "free_energy_of_adsorption_at_10_Pa_eV": {"rev-vdW-DF2": [0.61, 0.86, 1.1], "r²SCAN+rVV10": [0.47, 0.72, 0.96], "optB88-vdW": [0.58, 0.83, 1.07]}, "log10_rate_constant_per_s": {"rev-vdW-DF2": [10.7, 11.7, 12.3], "r²SCAN+rVV10": [9.2, 10.4, 11.3], "optB88-vdW": [10.3, 11.4, 12.1], "range": [1.5, 1.3, 1.0]}, "unbound_at_this_structure_or_too_weakly_bound_for_a_rate_in": ["RPBE"]}, "in_rev-vdW-DF2": {"bonded": "O to 2 Mo", "bonds_to_the_slab_Å": {"O5–Mo(s)": [2.37, 2.37]}, "own_bonds_Å": {"C1–H2": 1.1, "C1–H3": 1.1, "C1–H4": 1.1, "C1–O5": 1.47, "O5–H6": 0.98}, "bader_charge_e": 0.0, "bader_charges_e": {"C1": 0.4, "H2": 0.04, "H3": 0.04, "H4": 0.06, "O5": -1.11, "H6": 0.57}, "work_function_eV": {"clean": 4.92, "with_it": 4.03}, "d_band_centre_of_the_bonded_atoms_when_clean_eV": -0.32, "largest_move_of_a_slab_atom_Å": 0.12, "wavenumbers_cm-1": "75 92 147 189 236 288 560 894 1030 1123 1259 1395 1426 1429 2953 3053 3053 3441", "poses_and_their_eV_above_it_on_the_structures_mesh": [["O to 2 Mo", 0.0], ["O to 1 Mo", 0.05]], "structure_Å": "C1 0.00 0.00 2.17; H2 -0.48 -0.79 2.76; H3 0.75 0.55 2.74; H4 -0.75 0.69 1.76; O5 0.66 -0.62 1.01; H6 1.35 -1.25 1.30; Mo(s) 1.48 0.45 -0.95; Mo(s) -0.35 -1.52 -0.95"}, "run_times": ["a search for a fragment's poses with the learned potential PET-MAD (60 atoms): 260 s on 16 vCPUs (AMD EPYC).", "relaxations with a learned potential, and not DFT (60 atoms): 18 s on one shared H100.", "rev-vdW-DF2 relaxation of a slab, 5 runs (54 to 60 atoms): 20 to 358 s each on 16 vCPUs (AMD EPYC, Intel Xeon).", "rev-vdW-DF2 single point on a slab, with a search for lower electronic states, 4 runs (54 to 60 atoms): 14 to 463 s each on 16 vCPUs (AMD EPYC, Intel Xeon).", "r²SCAN+rVV10 single point on a slab, with a search for lower electronic states, 2 runs (54 to 60 atoms): 105 to 192 s each on 16 vCPUs (AMD EPYC, Intel Xeon).", "optB88-vdW single point on a slab, with a search for lower electronic states, 2 runs (54 to 60 atoms): 19 to 39 s each on 16 vCPUs (AMD EPYC, Intel Xeon).", "RPBE single point on a slab, with a search for lower electronic states, 2 runs (54 to 60 atoms): 16 to 29 s each on 16 vCPUs (AMD EPYC, Intel Xeon).", "rev-vdW-DF2 force constants of an adsorbate by finite differences in the DFT code (60 atoms): 379 s on 16 vCPUs (AMD EPYC)."]}